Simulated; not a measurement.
{"formula": "Sc5RhGa4", "space_group": "P4/mmm", "property": "orbital make-up of the electronic states", "method": {"name": "r²SCAN, with Löwdin's projections of the states", "program": "our DFT code", "known_error": "In our tests on 61 crystals, our DFT code and VASP agreed within 0.05 eV on a centre and 1 point on a share nine times in ten, but another choice of orbitals often changes a share by 10 to 60% of itself, and typically moves a centre by 0.1 eV, or by 0.3 for an early metal's d and 0.7 for a metal's p."}, "notes": ["Our DFT code projects the states on free atoms' orbitals, made orthogonal by Löwdin's method, and our own script averages over energy, so counts and shares are approximate.", "A shell's centre is the mean energy of the middle 80% of its filled states, over all its element's atoms, and its marks are the means around their 10% and 90% points. Its count includes its share of the bonds, so a formally empty shell has one too.", "Energies are from the Fermi level, and states are counted down to −12 eV, or −17 for Sc 3d, Ga 4s and Ga 4p. A shell may have gaps between its marks, so its centre is a mean and needn't be a level. Weight in a distant band can pull a mark far out, and the centre too.", "Densities of states are of both spins, and are converged to about 5%, except beside narrow peaks and in dips. Those at the Fermi level are averaged over about 0.1 eV, so beside a steep edge they take in its tail.", "The rest of the states lies in shells that aren't named, such as most elements' outer s, or in no orbital, as between the atoms. Most metals' empty p shells aren't projected on, so their neighbours' counts and shares take in part of that weight.", "The d shell of Sc is wide enough to take in part of the neighbours' states, so its weight in the filled states and at the Fermi level can be too high."], "values": {"filled_shells": {"Sc 3d": {"electrons_per_atom": 1.9, "centre_eV": -2.1, "lower_mark_eV": -5.5, "upper_mark_eV": -0.3}, "Rh 4d": {"electrons_per_atom": 8.4, "centre_eV": -2.88, "lower_mark_eV": -3.8, "upper_mark_eV": -1.7}, "Ga 4s": {"electrons_per_atom": 1.2, "centre_eV": -6.76, "lower_mark_eV": -8.5, "upper_mark_eV": -3.5}, "Ga 4p": {"electrons_per_atom": 2.4, "centre_eV": -2.69, "lower_mark_eV": -6.2, "upper_mark_eV": -0.9}}, "states_at_the_fermi_level_per_eV_per_atom": 0.46, "mean_states_per_eV_per_atom_in_ranges_from_the_fermi_level": {"−1.5 to 0 eV": 0.48, "−0.3 to 0 eV": 0.45, "0 to 0.3 eV": 0.42, "0 to 1.5 eV": 0.99}, "shares_at_the_fermi_level_percent": {"Sc 3d": 59, "Ga 4p": 15, "Rh 4d": 14, "Ga 4s": 4, "the rest": 8}, "states_at_the_fermi_level_per_eV_per_atom_of_its_element": {"Sc 3d": 0.54, "Rh 4d": 0.66, "Ga 4s": 0.042, "Ga 4p": 0.17}}, "structure": {"cell": {"a": 3.314, "c": 16.615}, "sites": [["Sc", "1a", 0, 0, 0], ["Sc", "2g", 0, 0, 0.2047], ["Sc", "2g", 0, 0, 0.4075], ["Rh", "1d", 0.5, 0.5, 0.5], ["Ga", "2h", 0.5, 0.5, 0.1026], ["Ga", "2h", 0.5, 0.5, 0.3071]], "relaxed_in": "r²SCAN", "starting_structure": "a calculated one from the Alexandria database"}, "ground_state": {"method": "r²SCAN", "program": "our DFT code", "energy_above_hull_meV_per_atom": 36, "magnetic_order": "none"}, "notes_on_the_results": {"notes": ["Within 1.5 eV of the Fermi level the density of states, per eV and atom and averaged over about 0.1 eV, is highest (1.47) at +1.10 eV. Within 1.5 eV of the Fermi level it is lowest (0.41) at −0.80 eV."]}, "run_times": {"this_property": ["Our DFT code, r²SCAN single point with density of states (10 atoms, 363 k-points, 1,600-point k-mesh for the density of states): 20 s on 16 vCPUs (AMD EPYC)."]}}